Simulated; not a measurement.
{"step": "Me-amd* + CH3OH* → HMe-amd* + CH3O*", "abbreviations": {"HMe-amd": "N,N'-dimethylacetamidine, C4H10N2", "Me-amd": "N,N'-dimethylacetamidinate, C4H9N2"}, "face": "Co(0001)", "about": "Part of a network of reactions for the thermal atomic layer deposition of Co on itself. The slab was cut from the crystal at rev-vdW-DF2's lattice (a = 2.478, c = 4.003 Å), and is 6.0 Å thick, with its lowest 50% of atoms held. It's a magnet in rev-vdW-DF2, with up to 1.7 μB on an atom, and the learned potentials that proposed its structures take no spin. In rev-vdW-DF2's tests of this slab with Cl, CO and an adatom, a finer k-mesh than the energies' moved an energy of adsorption by up to 0.02 eV (1.2%), a wider cell (where the site was the same) by 0.01 eV (0.7%), and more held layers by 0.02 eV (0.9%), where the percentages are of those energies' mean size. r²SCAN+rVV10 makes the clean slab a stronger magnet than rev-vdW-DF2 does (1.80 μB an atom against 1.67), and can stand apart on it: counted from CH₄ and H₂, it puts a C atom 0.67 eV higher, against at most 0.13 on the pure metals without spin.", "method": "Plane-wave PAW DFT in our DFT code. rev-vdW-DF2 made the structures and vibrations, from starts that learned potentials proposed, and r²SCAN+rVV10, optB88-vdW and RPBE are single points on those structures. optB88-vdW is close kin to rev-vdW-DF2, so their agreement shows little, and RPBE has no dispersion, so it binds large fragments too weakly. A star marks what is adsorbed. Each fragment is alone in its cell on a clean face, where a film that grows is crowded and rough. Energies are electronic, with no zero-point energy unless they say so. The slab is Co64, with its lowest 32 atoms held, in a cell of 0.85 nm² by 25 Å, with a dipole correction. Its k-mesh is 2×2 shifted for structures and 3×3 shifted for energies, which are extrapolated from a Gaussian smearing of 0.2 eV. Each energy had a search for lower electronic states. rev-vdW-DF2's also tested for a magnet, and the other methods have spin only where it found one. Wavenumbers are with the slab held still, so by the reduced mass the stretch of a bond to one of its atoms is too low, by up to about half where that atom is much the lighter. Reactants and products are each at their lowest found, and apart, from runs that aren't among those timed here. Atoms count as bonded within 1.22 times the sum of their covalent radii plus 0.1 Å, and hollows of different stacking aren't told apart.", "search": "The learned potential PET-MAD began 18 scans and 40 guesses with the bonds half made, and refined the lowest, which it also tried at 24 other places. Another learned potential climbed from 32 copies of the lowest tops. DFT tried 3 of the lowest paths, and a lower one may exist. Moves between sites and conformers are taken to be faster than the step. One calculator jumped between all these structures, which is the likely cause of any warning on its trajectory's energy.", "known_errors": ["Against 15 barriers of small molecules on Ru, Rh, Ir and NiAl, derived from measurements (three are those of functionals that match molecular beams, one of them RPBE), the mean absolute error was 0.41 eV (46% of the mean size) in rev-vdW-DF2, 0.50 (55%) in r²SCAN+rVV10, 0.35 (39%) in optB88-vdW and 0.16 (18%) in RPBE. On average rev-vdW-DF2 put the 7 from the gas 0.56 eV (77%) too low, the 5 splittings on the surface 0.29 eV (31%) too low and the 3 recombinations 0.28 eV (22%) too high. In rev-vdW-DF2, 29 differences between them of over 0.2 eV (0.87 on average) were 58% off, and 86% had the right sign. So rev-vdW-DF2 missed our pass mark (0.2 eV and 25%, with differences under 50% off and 85% right in sign). RPBE met it. Trends between faces are barely tested. No measured case had a halogen, a precursor or a large ligand, or was on Mo or a silicide.", "A random 162 steps were searched again on PET-MAD alone, about three times as hard and from another seed. In rev-vdW-DF2 its top was over 0.1 eV lower (about 14% of a typical barrier) in 24, and that much higher in 11. Only 10 of the lower ones were converged saddles that lead to the products, and those were at most 0.5 eV lower.", "As a test of the program alone, VASP made r²SCAN+rVV10 single points on the same structures for 1099 steps of smaller fragments without spin. Its barriers differed from our DFT code's by a mean 0.004 eV (0.6% of their mean size), and by at most 0.03."], "outcome": "The top is a saddle that was converged on DFT's forces, with a negative curvature along its mode. DFT relaxations from its two sides gave the structures before and after it. Those could stop at 0.05 eV/Å, so either may be a shelf and no true minimum.", "top_above_the_reactants_eV": {"rev-vdW-DF2": 0.16, "r²SCAN+rVV10": 0.19, "optB88-vdW": 0.13, "RPBE": 0.34, "range": "0.21 eV, 102% of their mean size (0.06 eV without RPBE)"}, "reaction_energy_eV": {"rev-vdW-DF2": -0.4, "r²SCAN+rVV10": -0.55, "optB88-vdW": -0.35, "RPBE": 0.02, "range": "0.57 eV, 173% of their mean size (0.20 eV without RPBE)", "signs": "too near zero to tell"}, "rates": {"about": "By transition-state theory, at kT/h over the highest in free energy of the top and the two sides, with no tunnelling, diffusion or count of equivalent paths. Where two fragments meet, a constant is per site, and is to be multiplied by both coverages. The adsorbate's atoms vibrate harmonically on a rigid slab, with imaginary modes and those under 50 cm⁻¹ raised to that, which understates the entropy of what is loosely bound.", "°C": [200, 300, 400], "forward": {"rev-vdW-DF2_zero_point_change_to_the_top_eV": -0.1, "rev-vdW-DF2_prefactor_over_the_top_at_300_°C_per_s": "5.0e+11", "log10_rate_constant_per_s": {"rev-vdW-DF2": [11.1, 11.2, 11.3], "r²SCAN+rVV10": [10.8, 10.9, 11.0], "optB88-vdW": [11.4, 11.4, 11.5], "RPBE": [9.1, 9.6, 9.9], "range": [2.3, 1.8, 1.6], "range_without_RPBE": [0.6, 0.5, 0.5]}}, "backward": {"rev-vdW-DF2_zero_point_change_to_the_top_eV": -0.13, "rev-vdW-DF2_prefactor_over_the_top_at_300_°C_per_s": "3.5e+13", "log10_rate_constant_per_s": {"rev-vdW-DF2": [9.0, 9.9, 10.5], "r²SCAN+rVV10": [7.1, 8.3, 9.1], "optB88-vdW": [9.8, 10.5, 11.0], "RPBE": [11.5, 11.9, 12.2], "range": [4.4, 3.6, 3.1], "range_without_RPBE": [2.7, 2.2, 1.9]}}}, "in_rev-vdW-DF2": {"apart": {"Me-amd*": "N to 2 Co; N to 1 Co", "CH3OH*": "O to 1 Co", "HMe-amd*": "N to 2 Co; C to 1 Co; N to 1 Co", "CH3O*": "O to 3 Co"}, "along_the_path": {"before": {"eV_against_the_top_on_the_structures_mesh": -0.01, "parting_O20–H21_Å": 1.05, "forming_N5–H21_Å": 1.53, "bonded": "N to 1 Co (×2); O to 2 Co"}, "top": {"eV_against_the_top_on_the_structures_mesh": 0.0, "parting_O20–H21_Å": 1.16, "forming_N5–H21_Å": 1.32, "bonded": "N to 1 Co (×2); O to 2 Co"}, "after": {"eV_against_the_top_on_the_structures_mesh": -0.08, "parting_O20–H21_Å": 1.53, "forming_N5–H21_Å": 1.08, "bonded": "N to 1 Co (×2); O to 2 Co"}}, "at_the_top": {"bonds_to_the_slab_Å": {"N5–Co(s)": [2.1], "N11–Co(s)": [1.99], "O20–Co(s)": [2.12, 2.13]}, "own_bonds_Å": {"C1–N5": 1.47, "N5–C6": 1.38, "C6–C7": 1.51, "C6–N11": 1.32, "N11–C12": 1.47, "C16–O20": 1.44, "N5–H21": 1.32, "O20–H21": 1.16}, "bader_charge_e": -0.58, "bader_charges_e": {"C1": 0.3, "N5": -1.11, "C6": 0.97, "C7": 0.01, "N11": -1.12, "C12": 0.31, "C16": 0.46, "O20": -1.11}, "work_function_eV": {"clean": 5.21, "with_it": 3.25}, "d_band_centre_of_the_bonded_atoms_when_clean_eV": -1.39, "moment_of_the_cell_μB": {"clean": 106.89, "with_it": 106.57}, "largest_move_of_a_slab_atom_Å": 0.15, "wavenumbers_cm-1": "457i 56 70 80 93 103 119 131 152 191 202 214 224 229 258 282 341 386 417 504 520 560 650 801 950 990 997 1016 1073 1083 1097 1114 1127 1128 1131 1303 1348 1353 1371 1399 1403 1408 1418 1422 1424 1425 1432 1441 1455 1480 1552 2878 2885 2897 2936 2942 2950 2957 2959 2970 2977 3008 3062", "structure_Å": "C1 0.00 0.00 2.90; H2 -0.24 0.08 3.97; H3 1.05 -0.33 2.78; H4 -0.07 1.01 2.45; N5 -0.94 -0.88 2.18; C6 -1.22 -2.10 2.74; C7 -0.57 -2.48 4.05; H8 -0.63 -3.56 4.23; H9 0.49 -2.20 4.02; H10 -1.03 -1.96 4.90; N11 -2.04 -2.91 2.11; C12 -2.58 -4.06 2.84; H13 -1.89 -4.92 2.81; H14 -2.81 -3.81 3.89; H15 -3.52 -4.37 2.36; C16 -3.81 0.83 2.92; H17 -3.20 1.50 3.55; H18 -4.14 -0.05 3.49; H19 -4.69 1.38 2.55; O20 -3.02 0.41 1.79; H21 -2.08 -0.21 2.07; Co(s) -0.98 -0.73 0.09; Co(s) -2.33 -2.85 0.14; Co(s) -3.61 -0.67 0.06; Co(s) -2.35 1.47 0.08"}}, "run_times": ["a search for a fragment's poses with the learned potential PET-MAD (79 atoms): 673 s on 16 vCPUs (Intel Xeon).", "a search for a step's saddles with the learned potential PET-MAD (85 atoms): 1,140 s on 16 vCPUs (Intel Xeon).", "rev-vdW-DF2 search for a saddle and its ends in our DFT code, with the learned potential PET-MAD choosing the steps, 2 runs (85 atoms): 573 to 718 s each on 16 vCPUs (AMD EPYC).", "rev-vdW-DF2 relaxation of a slab in our DFT code (64 atoms): 82 s on 16 vCPUs (Intel Xeon).", "rev-vdW-DF2 single point on a slab in our DFT code, with a search for lower electronic states, 3 runs (64 to 85 atoms): 125 to 431 s each on 16 vCPUs (AMD EPYC, Intel Xeon).", "r²SCAN+rVV10 single point on a slab in our DFT code, with a search for lower electronic states, 2 runs (64 to 85 atoms): 301 to 400 s each on 16 vCPUs (AMD EPYC).", "optB88-vdW single point on a slab in our DFT code, with a search for lower electronic states, 2 runs (64 to 85 atoms): 136 to 172 s each on 16 vCPUs (AMD EPYC).", "RPBE single point on a slab in our DFT code, with a search for lower electronic states, 2 runs (64 to 85 atoms): 103 to 610 s each on 16 vCPUs (AMD EPYC, Intel Xeon).", "searches for saddles and their ends with a learned potential, and not DFT (85 atoms): 19 s on one shared H100.", "rev-vdW-DF2 force constants of an adsorbate by finite differences in our DFT code, 4 runs (85 atoms): 771 to 2,325 s each on 16 vCPUs (AMD EPYC, Intel Xeon)."]}